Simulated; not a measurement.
{"formula": "ZnInF4", "space_group": "P1", "property": "spin–orbit splittings at the band edges", "method": {"name": "r²SCAN with spin–orbit coupling", "program": "dft", "known_error": "In our tests on 11 semiconductors with no atom heavier than tellurium, r²SCAN's split-off energies were typically 5% under the measured ones (in Carrier and Wei, arXiv:cond-mat/0403409), while its gaps are usually too narrow, and its spin splittings have had only one test against measurement (Sakano et al., arXiv:1205.3005)."}, "notes": ["The bands, and so the gap, were made self-consistent with spin–orbit coupling, with no atom moved.", "Coordinates of k are in the reciprocal axes of the conventional cell.", "The remaining notes are on the crystal's structure and ground state.", "The gap of a halide in r²SCAN is typically 25 to 35% too narrow, by our tests."], "values": {"r²SCAN_gap_without_the_coupling_eV": 3.0, "r²SCAN_gap_with_the_coupling_eV": 3.01, "valence_top_at": "near k = (0.5, −0.5, 0.48)", "conduction_bottom_at": "zone-boundary point k = (0.5, 0, 0)", "valence_spin_splitting_meV": 0, "valence_spin_splitting_coefficient_α_eV_Å": "under 0.05", "conduction_spin_splitting_meV": 0, "conduction_spin_splitting_coefficient_α_eV_Å": "under 0.05"}, "structure": {"cell": {"a": 4.912, "b": 4.984, "c": 6.751, "alpha": 110.52, "beta": 101.36, "gamma": 95.63}, "sites": [["Zn", "1a", 0, 0, 0], ["Zn", "1a", 0.4452, 0.4657, 0.9308], ["In", "1a", 0.2564, 0.7707, 0.4523], ["In", "1a", 0.7116, 0.1981, 0.5235], ["F", "1a", 0.087, 0.0814, 0.7273], ["F", "1a", 0.2542, 0.3908, 0.1688], ["F", "1a", 0.3207, 0.4876, 0.6249], ["F", "1a", 0.3525, 0.8372, 0.0688], ["F", "1a", 0.6556, 0.1571, 0.9277], ["F", "1a", 0.8235, 0.5838, 0.8335], ["F", "1a", 0.8379, 0.5246, 0.4128], ["F", "1a", 0.9407, 0.9585, 0.2827]], "relaxed_in": "r²SCAN", "starting_structure": "a calculated one from the Alexandria database"}, "ground_state": {"method": "r²SCAN", "program": "dft", "energy_above_hull_meV_per_atom": 54, "magnetic_order": "none"}, "notes_on_the_results": {"notes": ["Without the coupling, neither edge is a threefold level that lies clear of the other bands, so no split-off energy is given.", "Spins at the valence edge: the band's two branches lie within 1 meV of each other. Near the zone-boundary point k = (0.5, 0.5, −0.5) they have no splitting that is linear in k, or one with a coefficient under 0.05 eV Å. The fit gives about 0.020, which is too small to be resolved here.", "Spins at the conduction edge: the band's two branches lie within 1 meV of each other. Near the zone-boundary point k = (0.5, 0, 0) they have no splitting that is linear in k, or one with a coefficient under 0.05 eV Å. The fit gives about 0.007, which is too small to be resolved here."]}, "run_times": {"this_property": ["r²SCAN+SOC single point with band energies (12 atoms, 72 k-points, with a search for the band edges over many further k-points): 31 s on 16 vCPUs (AMD EPYC)."]}}